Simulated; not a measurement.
{"formula": "Ca2SnBr6", "space_group": "P-31m", "property": "effective masses", "method": {"name": "r²SCAN+rVV10 without spin–orbit coupling or phonons, as the bare bands' conductivity masses, averaged over each edge's carriers at 300 K", "program": "The DFT code and BoltzTraP2 26.3.1", "known_error": "In our tests against HSE06 with spin–orbit coupling, r²SCAN's mean masses were 8% off for the electrons of 12 semiconductors and 13% off for the holes of nine, which were mostly too light."}, "notes": ["A carrier's mass is the harmonic mean over directions.", "The distance to the next band is the least at one k-point, among the states within 0.1 eV of the edge.", "Spin–orbit coupling on its heavy atoms can change the masses markedly.", "The remaining notes are on the crystal's structure and ground state.", "The gap of a halide in r²SCAN+rVV10 is typically 25 to 35% too narrow, by our tests."], "structure": {"cell": {"a": 7.381, "c": 6.247}, "sites": [["Ca", "2c", "1/3", "2/3", 0], ["Sn", "1a", 0, 0, 0], ["Br", "6k", 0.3425, 0, 0.2531]], "relaxed_in": "r²SCAN+rVV10", "starting_structure": "a calculated one from the Alexandria database"}, "values": {"electron_mass_mₑ": 1.7, "electron_masses_by_direction_mₑ": {"in the ab plane": 1.2, "along c": 5.2}, "electron_density_of_states_mass_mₑ": 1.8, "effective_density_of_conduction_states_at_300_K_per_cm3": 6e+19, "conduction_bottom_at": "A", "distance_to_the_next_conduction_band_eV": 0.44, "hole_mass_mₑ": 1.2, "hole_masses_by_direction_mₑ": {"in the ab plane": 1.4, "along c": 0.98}, "hole_density_of_states_mass_mₑ": 1.2, "effective_density_of_valence_states_at_300_K_per_cm3": 3.2e+19, "valence_top_at": "A", "distance_to_the_next_valence_band_eV": 1.47}, "ground_state": {"method": "r²SCAN+rVV10", "program": "dft", "energy_above_hull_meV_per_atom": 14, "magnetic_order": "none"}, "run_times": {"this_property": ["r²SCAN+rVV10 single point with band energies, 2 runs (9 atoms, 36 k-points): 10 s (bands at 37 k-points) and 10 s (bands at 26 k-points) on 4 vCPUs (Intel Xeon).", "r²SCAN+rVV10 single point with band energies, 3 runs (9 atoms, 36 k-points): from 11 s (bands at 320 k-points) to 12 s (bands at 158 k-points) on 16 vCPUs, summing to 34 s.", "BoltzTraP2, band interpolation and Boltzmann transport (9 atoms, 4 bands, 193 irreducible k-points): 4 s on 4 vCPUs (Intel Xeon).", "Together these used 11 vCPU-minutes."]}}